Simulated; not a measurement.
{"formula": "MnIr", "space_group": "P4/mmm", "property": "magnetic ground state among collinear orders", "method": {"name": "r²SCAN", "program": "dft", "known_error": "On metals of V to Ni other than oxides and halides in our tests, it told rightly whether a magnet has a net moment or is an antiferromagnet in 82 of 96, made strong magnets' net moments 14% too large on average, and gave moments to 13 of 22 that have no magnetic order."}, "notes": ["The moments are spins alone, and a site's is that within a sphere whose radius is about 0.4 of its atom's shortest bond.", "The values with spin–orbit coupling rest on a further run, with no atom moved and the spins started along c. All the others leave it out.", "r²SCAN can give a metal moments that are too large, or that the real one lacks, and can choose the wrong order.", "r²SCAN's large moments on Mn made several metals' volumes over 5% too large in our tests."], "caution": "Some of these results are doubtful; see the notes after them.", "values": {"magnetic_order": "antiferromagnetic", "kind_of_order_is_decided_in_this_method": true, "net_moment_μB_per_formula_unit": 0.0, "site_moments_μB": {"Mn": [3.42, -3.42]}, "with_spin_orbit": {"sizes_of_spin_moments_μB": {"Mn": 3.41}}, "without_it_on_the_same_k_points": {"sizes_of_spin_moments_μB": {"Mn": 3.42}}, "list_of_orders": [{"order": "the ground state's order (spins opposed in all of the Mn–Mn pairs at 2.74 Å and none at 3.61 Å)", "energy_meV_per_magnetic_atom": -406}, {"order": "spins opposed in half of the Mn–Mn pairs at 2.74 Å and all at 3.61 Å", "energy_meV_per_magnetic_atom": -165}, {"order": "spins opposed in all of the Mn–Mn pairs at 2.74 Å and all at 3.61 Å", "energy_meV_per_magnetic_atom": -88}, {"order": "spins opposed in none of the Mn–Mn pairs at 2.74 Å and all at 3.61 Å", "energy_meV_per_magnetic_atom": -42}, {"order": "parallel spins", "energy_meV_per_magnetic_atom": 0}]}, "structure": {"cell": {"a": 2.739, "c": 3.613}, "sites": [["Mn", "1a", 0, 0, 0], ["Ir", "1d", 0.5, 0.5, 0.5]], "relaxed_in": "r²SCAN", "starting_structure": "a measured one from the Crystallography Open Database"}, "measured": ["The measured magnetic order is antiferromagnetic, with collinear moments (quoted by Yan et al., Nature Communications, 2024).", "A real order can be non-collinear, or repeat over a longer distance than any of the few arrangements that are calculated."], "ground_state": {"method": "r²SCAN", "program": "dft", "energy_above_hull_meV_per_atom": 0}, "notes_on_the_results": {"notes": ["By their coarse meshes of k-points, the list's energies can be several meV off.", "Spins are opposed in all of the Mn–Mn pairs at 2.74 Å and in none at 3.61 Å. The spins form alternating (110) layers, 1.9 Å apart.", "This is the lowest state found from 15 collinear starts. The list's distances and energies, per Mn, are from rougher runs with fewer k-points, on one structure close to the final one. With the two compared states relaxed and with the full k-points, this state lies 185 meV per Mn below parallel spins."]}}